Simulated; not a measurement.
{"formula": "Pd8CuSi2", "space_group": "C2/m", "property": "orbital make-up of the electronic states", "method": {"name": "r²SCAN, with Löwdin's projections of the states", "program": "our DFT code", "known_error": "In our tests on 61 crystals, our DFT code and VASP agreed within 0.05 eV on a centre and 1 point on a share nine times in ten, but another choice of orbitals often changes a share by 10 to 60% of itself, and typically moves a centre by 0.1 eV, or by 0.3 for an early metal's d and 0.7 for a metal's p."}, "notes": ["Our DFT code projects the states on free atoms' orbitals, made orthogonal by Löwdin's method, and our own script averages over energy, so counts and shares are approximate.", "A shell's centre is the mean energy of the middle 80% of its filled states, over all its element's atoms, and its marks are the means around their 10% and 90% points. Its count includes its share of the bonds, so a formally empty shell has one too.", "Energies are from the Fermi level, and states are counted down to −12 eV, or −17 for Si 3p. A shell may have gaps between its marks, so its centre is a mean and needn't be a level. Weight in a distant band can pull a mark far out, and the centre too.", "Densities of states are of both spins, and are converged to about 5%, except beside narrow peaks and in dips. Those at the Fermi level are averaged over about 0.1 eV, so beside a steep edge they take in its tail.", "The rest of the states lies in shells that aren't named, such as most elements' outer s, or in no orbital, as between the atoms. Most metals' empty p shells aren't projected on, so their neighbours' counts and shares take in part of that weight."], "structure": {"cell": {"a": 14.434, "b": 3.944, "c": 5.941, "beta": 110.08}, "sites": [["Pd", "4i", 0.0951, 0, 0.4707], ["Pd", "4i", 0.1748, 0, 0.9623], ["Pd", "4i", 0.3035, 0, 0.6914], ["Pd", "4i", 0.4683, 0, 0.2361], ["Cu", "2a", 0, 0, 0], ["Si", "4i", 0.3182, 0, 0.3072]], "relaxed_in": "r²SCAN", "starting_structure": "a calculated one from the Alexandria database"}, "values": {"filled_shells": {"Pd 4d": {"electrons_per_atom": 9.3, "centre_eV": -3.03, "lower_mark_eV": -5.2, "upper_mark_eV": -1.1}, "Cu 3d": {"electrons_per_atom": 9.8, "centre_eV": -2.09, "lower_mark_eV": -3.7, "upper_mark_eV": -0.9}, "Si 3p": {"electrons_per_atom": 2.6, "centre_eV": -4.81, "lower_mark_eV": -6.4, "upper_mark_eV": -1.3}}, "states_at_the_fermi_level_per_eV_per_atom": 0.36, "mean_states_per_eV_per_atom_in_ranges_from_the_fermi_level": {"−1.5 to 0 eV": 1.15, "−0.3 to 0 eV": 0.37, "0 to 0.3 eV": 0.35, "0 to 1.5 eV": 0.32}, "shares_at_the_fermi_level_percent": {"Pd 4d": 51, "Si 3p": 17, "Cu 3d": 5, "the rest": 27}, "states_at_the_fermi_level_per_eV_per_atom_of_its_element": {"Pd 4d": 0.25, "Cu 3d": 0.19, "Si 3p": 0.33}}, "ground_state": {"method": "r²SCAN", "program": "our DFT code", "energy_above_hull_meV_per_atom": 43, "magnetic_order": "none"}, "notes_on_the_results": {"notes": ["Within 1.5 eV of the Fermi level the density of states, per eV and atom and averaged over about 0.1 eV, is highest (2.08) at −1.25 eV. Within 1.5 eV of the Fermi level it is lowest (0.25) at the upper end of that range."]}, "run_times": {"this_property": ["Our DFT code, r²SCAN single point with density of states (11 atoms, 567 k-points, 3,468-point k-mesh for the density of states): 95 s on 16 vCPUs (AMD EPYC)."]}}